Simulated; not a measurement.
{"formula": "AgScO2", "space_group": "R-3m", "property": "point defect", "of": {"defect": "F on O's site"}, "method": {"name": "r²SCAN supercell at one k-point, searched from several starting structures in PBEsol, corrected for its size, and set against HSE06's band edges", "program": "VASP 6.6.1, with our DFT code for the band edges and the permittivity, and pydefect 0.10.1 for the correction", "known_error": "Twenty donors' levels were 0.15 eV from measured ones on average, but the seven deeper than 0.1 eV were 0.4 off and the worst 1.4; formation energies were 0.5 eV off for Schottky and Frenkel pairs, nearly all in halides, and a like calculation of neutral oxygen vacancies was 0.8 eV off."}, "notes": ["Charges from +1 to −1 were calculated, in a supercell of 64 atoms whose images lie 9.7 Å apart. There, at one mean-value k-point, away from Γ, VASP relaxed eleven defect structures with PBEsol, and then, with r²SCAN, the best at each charge that the defect held. A relaxation stops, often at its first step in the second functional, once it is predicted to gain under 4 meV more in the first or 8 meV in the second, and that gain is counted. One that runs out of steps may have up to 50 meV left. The size correction (after Kumagai and Oba) uses a static permittivity of 8.4 to 14.1 by axis.", "The remaining notes are on the crystal's structure and ground state.", "r²SCAN puts Cu's and Ag's filled d levels too high, so such a compound's gap is typically 0.8 to 1.5 eV too narrow, and can close."], "caution": "Some of these results are doubtful; see the notes after them.", "structure": {"cell": {"a": 3.204, "c": 18.604}, "sites": [["Ag", "3a", 0, 0, 0], ["Sc", "3b", 0, 0, 0.5], ["O", "6c", 0, 0, 0.1116]], "relaxed_in": "r²SCAN", "starting_structure": "a calculated one from the Materials Project"}, "values": {"host_band_gap_eV": 3.51, "stable_charges": null, "transition_levels": [{"charges": "+1/0", "above_valence_band_eV": null, "below_conduction_band_eV": null}, {"charges": "0/-1", "above_valence_band_eV": null, "below_conduction_band_eV": null}], "formation_energy_with_fermi_level_at_valence_band_top_eV": {"+1": -0.24, "0": null, "-1": 5.67}, "formation_energy_with_fermi_level_in_mid_gap_eV": 1.52, "growth_for_these_energies": {"chemical_potentials_from_elements_at_0_K_eV": {"F": -2.93, "O": -0.7}, "in_equilibrium_with": ["elemental Ag", "solid Sc₂O₃ from the Materials Project", "solid ScOF from the Materials Project"]}, "unpaired_electrons": {"+1": 0, "0": 1, "-1": 0}}, "ground_state": {"method": "r²SCAN", "program": "our DFT code", "energy_above_hull_meV_per_atom": 0, "magnetic_order": "none"}, "notes_on_the_results": {"notes": ["Aligned by the mean electrostatic potential, HSE06's valence-band top lies 0.61 eV below r²SCAN's, and its conduction-band bottom 0.39 eV above r²SCAN's, whose gap is 2.51 eV with the supercell's settings. Unless it is said below, a deep level stays put while those edges move, so its depth changes by that edge's shift.", "The charges' crossing (+1/−1) lies 2.95 eV above the valence-band top.", "At a charge of +1, it has 1 Ag at 2.17 Å and 3 Sc at 2.25 Å, where O had 1 Ag at 2.08 Å and 3 Sc at 2.11 Å. At a charge of −1, it has 3 Sc at 2.12 Å and 1 Ag at 2.47 Å, where O had 1 Ag at 2.08 Å and 3 Sc at 2.11 Å, and lies 0.3 Å off the site. At a charge of 0 the defect has the localised electron. 28% of its orbital is on one Ag, with 7% on one O nearby. The Ag's bond to O, of 2.04 Å, lengthens by 0.11 Å, and its bond to F, of 2.17 Å, lengthens by 0.18 Å.", "By these energies the crystal can't form from O₂ at 1000 K and 1 bar (−1.10 eV for O), so the growth that needs the least of that gas is taken, whether or not it is the best.", "The following capture's numbers are only for information, and aren't settled, since the energy of one of its two charges isn't. At a charge of 0 the defect can capture a hole from the valence-band top, which frees 2.77 eV. The atoms then move, by 3.0 amu^½ Å in mass-weighted distance, and give 0.48 eV to phonons, so the emission peaks at 2.29 eV. Of that relaxation, 0.17 eV is the correction for the cell's size, mostly for the ions' polarisation beyond it. The motion and its forces are only those within the cell. By the forces that set off that motion, the phonons' mean energy is 49 meV, and so the Huang–Rhys factor is 9.9. That makes the band 0.36 eV wide at half its height in the cold, and 0.42 eV at 300 K. The two states' parabolas cross 2.7 eV up, which is the classical barrier to capture without light. Any error in HSE06's gap passes into these energies.", "At a charge of 0 the electron is loosely trapped. In our tests such ones came out up to 1.1 eV deeper than in HSE06, so that charge's energy and levels aren't settled.", "These numbers aren't settled, and are only for information. The charges that came out stable are +1, 0 and −1. With the Fermi level at the valence-band top, the formation energy came out at 2.53 eV at a charge of 0. A localised carrier's energy is from an orbital of the distorted cell without it, and moves with its band edge from r²SCAN to HSE06. Counted from the valence-band top, the runs put the level (+1/0) at 2.77 eV and the level (0/−1) at 3.13 eV.", "With the Fermi level less than 0.24 eV above the valence-band top its energy is below zero, so it would form until it had pushed the Fermi level back.", "Only the nearest neighbours are listed, so longer bonds may be left out. HSE06 often makes so wide a gap too narrow, by a few tenths of an eV or, in the widest, by over 2 eV, so levels may lie further from one edge or both than is given, and one just inside the true gap may be missed. The edges' error also passes into the formation energies of charged states, and of those with a shallow or localised carrier."]}, "run_times": {"this_property": ["Our DFT code, r²SCAN single point (4 atoms, 196 k-points): 5 s on 4 vCPUs (AMD EPYC).", "Our DFT code, HSE06 single point with band energies, 2 runs (4 atoms, 196 k-points): 13 s (bands at 1 k-point) and 21 s (bands at 2 k-points) on 16 vCPUs (AMD EPYC).", "Our DFT code, r²SCAN single point with band energies (4 atoms, 432 k-points, bands at 4 k-points): 6 s on 4 vCPUs (AMD EPYC).", "Our DFT code, r²SCAN DFPT Γ-point phonons, permittivity and Born charges with their ground state (4 atoms, 196 k-points, further k-points of its own for the field's response): 20 s on 4 vCPUs (AMD EPYC).", "pydefect, finite-size charge corrections, 14 runs: 2 to 7 s each on 4 vCPUs (AMD EPYC), summing to 48 s.", "Its runs, timed or not, include those on the perfect crystal, and any on an element, but not those behind its hull of competing phases."]}}